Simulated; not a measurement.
{"formula": "TlIBr4", "space_group": "C2/c", "property": "effective masses", "method": {"name": "r²SCAN+rVV10 without spin–orbit coupling or phonons, as the bare bands' conductivity masses, averaged over each edge's carriers at 300 K", "program": "The DFT code and BoltzTraP2 26.3.1", "known_error": "In our tests against HSE06 with spin–orbit coupling, r²SCAN's mean masses were 8% off for the electrons of 12 semiconductors and 13% off for the holes of nine, which were mostly too light."}, "notes": ["A carrier's mass is the harmonic mean over directions.", "The distance to the next band is the least at one k-point, among the states within 0.1 eV of the edge.", "Spin–orbit coupling on its heavy atoms can change the masses markedly.", "Coordinates of k are in the reciprocal axes of the conventional cell.", "The remaining notes are on the crystal's structure and ground state.", "The gap of a halide in r²SCAN+rVV10 is typically 25 to 35% too narrow, by our tests."], "caution": "The crystal's structure or ground state is in some doubt; see the notes after the results.", "values": {"electron_mass_mₑ": 1.2, "electron_masses_by_direction_mₑ": {"along b": 1.1, "at 16° from c": 1.1, "at 16° from the normal to the bc plane": 1.4}, "electron_mass_within_layers_mₑ": 1.2, "electron_density_of_states_mass_mₑ": 1.1, "effective_density_of_conduction_states_at_300_K_per_cm3": 2.8e+19, "conduction_bottom_at": "Γ", "distance_to_the_next_conduction_band_eV": 0.29, "hole_mass_mₑ": 2.6, "hole_masses_by_direction_mₑ": {"at 6° from a": 1.3, "at 6° from the normal to the ab plane": 3.8, "along b": 10}, "hole_mass_within_layers_mₑ": 1.9, "hole_density_of_states_mass_mₑ": 4.9, "effective_density_of_valence_states_at_300_K_per_cm3": 2.7e+20, "valence_top_at": "near k = (0, 0.08, 0.2)", "distance_to_the_next_valence_band_eV": 0.04}, "structure": {"cell": {"a": 7.454, "b": 18.619, "c": 6.864, "beta": 93.91}, "sites": [["Tl", "4e", 0, 0.0509, 0.25], ["I", "4e", 0, 0.6609, 0.25], ["Br", "8f", 0.1713, 0.1615, 0.0594], ["Br", "8f", 0.2283, 0.0465, 0.5885]], "relaxed_in": "r²SCAN+rVV10", "starting_structure": "a calculated one from the Alexandria database"}, "ground_state": {"method": "r²SCAN+rVV10", "program": "dft", "energy_above_hull_meV_per_atom": 45, "magnetic_order": "none"}, "notes_on_the_results": {"notes": ["The remaining notes are on the crystal's structure and ground state.", "The crystal's relaxation moved far from the starting structure."]}, "run_times": {"this_property": ["r²SCAN+rVV10 single point with band energies, 5 runs (12 atoms, 24 k-points): from 5 s (bands at 39 k-points) to 25 s (bands at 265 k-points) on 16 vCPUs (AMD EPYC), summing to 78 s.", "r²SCAN+rVV10 single point with band energies (12 atoms, 24 k-points, bands at 1 k-point): 15 s on 4 vCPUs (Intel Xeon).", "BoltzTraP2, band interpolation and Boltzmann transport (12 atoms, 6 bands, 534 irreducible k-points): 5 s on 4 vCPUs (AMD EPYC).", "Together these used 22 vCPU-minutes."]}}